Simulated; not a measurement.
{"formula": "La6MnSb15", "space_group": "Imm2", "property": "electric field gradients and quadrupole couplings", "method": {"name": "r²SCAN+rVV10", "program": "dft", "known_error": "In our tests on 74 crystals, none a known magnet or with a U, 83 quadrupole couplings lay typically 10% from the measured ones, but small ones can be far off, and in four salts with nearly degenerate d orbitals Fe's Mössbauer splittings were mostly 1.6 to 3 times too large."}, "notes": ["The gradients are for atoms at rest. Vzz is the tensor's principal value of largest size. A coupling is the size of eQVzz/h, for the isotope's tabulated quadrupole moment Q (Stone, IAEA, INDC(NDS)-0833, 2021). A site's number counts its element's sites in the structure's order.", "Spin–orbit coupling is left out, which can move the gradients at and beside Sb. In our tests it moved some heavy elements' by next to nothing, and Bi's in Bi₂Se₃ by over half.", "At La1, La2, La3 and Mn, a coarser mesh of k-points may change the gradient by up to a quarter, or by 0.04 × 10²¹ V/m² where it is small.", "The gradients are those of the magnetic state, whose order, uneven filling of the orbitals or slight distortion can give a site a gradient or an asymmetry that the structure's symmetry forbids. Where it makes a site's atoms differ, the largest is given. An NQR line leaves out the hyperfine field of that order, which would split it.", "The remaining notes are on the crystal's structure and ground state.", "r²SCAN+rVV10 can give a metal moments that are too large, or that the real one lacks, and can choose the wrong order."], "caution": "Some of these results are doubtful; see the notes after them.", "structure": {"cell": {"a": 4.29, "b": 19.888, "c": 15.493}, "sites": [["La", "4d", 0, 0.1337, 0], ["La", "4d", 0, 0.1342, 0.2763], ["La", "4d", 0, 0.3223, 0.1353], ["Mn", "2a", 0, 0, 0.8574], ["Sb", "2a", 0, 0, 0.1439], ["Sb", "2b", 0, 0.5, 0.0464], ["Sb", "2b", 0, 0.5, 0.2359], ["Sb", "2b", 0, 0.5, 0.4723], ["Sb", "2b", 0, 0.5, 0.7776], ["Sb", "4d", 0, 0.1032, 0.4908], ["Sb", "4d", 0, 0.1188, 0.7791], ["Sb", "4d", 0, 0.2946, 0.3547], ["Sb", "4d", 0, 0.3017, 0.6374], ["Sb", "4d", 0, 0.3009, 0.9248]], "relaxed_in": "r²SCAN+rVV10", "starting_structure": "a calculated one from the Alexandria database"}, "values": {"sites": {"La1": {"Vzz_1e21_V_per_m2": 3.7, "asymmetry": 0.37, "isotope": "139La", "quadrupole_coupling_size_MHz": 18.4, "highest_NQR_line_MHz": 3.9}, "La2": {"Vzz_1e21_V_per_m2": 2.72, "asymmetry": 0.31, "isotope": "139La", "quadrupole_coupling_size_MHz": 13.5, "highest_NQR_line_MHz": 2.87}, "La3": {"Vzz_1e21_V_per_m2": 4.82, "asymmetry": 0.1, "isotope": "139La", "quadrupole_coupling_size_MHz": 24.0, "highest_NQR_line_MHz": 5.14}, "Mn": {"Vzz_1e21_V_per_m2": -2.07, "asymmetry": 0.04, "isotope": "55Mn", "quadrupole_coupling_size_MHz": 16.5, "highest_NQR_line_MHz": 4.94}, "Sb1": {"Vzz_1e21_V_per_m2": -48.8, "asymmetry": 0.23, "Vzz_axis": "along b", "isotope": "121Sb", "quadrupole_coupling_size_MHz": 641, "highest_NQR_line_MHz": 190}, "Sb2": {"Vzz_1e21_V_per_m2": 8.36, "asymmetry": 0.44, "Vzz_axis": "along c (towards a neighbouring Sb)", "isotope": "121Sb", "quadrupole_coupling_size_MHz": 110, "highest_NQR_line_MHz": 31.8}, "Sb3": {"Vzz_1e21_V_per_m2": -4.32, "asymmetry": 0.04, "Vzz_axis": "along a", "isotope": "121Sb", "quadrupole_coupling_size_MHz": 56.7, "highest_NQR_line_MHz": 17.0}, "Sb4": {"Vzz_1e21_V_per_m2": -19.7, "asymmetry": 0.8, "Vzz_axis": "along b", "isotope": "121Sb", "quadrupole_coupling_size_MHz": 259, "highest_NQR_line_MHz": 70.8}, "Sb5": {"Vzz_1e21_V_per_m2": -38.5, "asymmetry": 0.19, "Vzz_axis": "along b", "isotope": "121Sb", "quadrupole_coupling_size_MHz": 506, "highest_NQR_line_MHz": 151}, "Sb6": {"Vzz_1e21_V_per_m2": -46.3, "asymmetry": 0.13, "Vzz_axis": "at 87° to its shortest bond (to Sb)", "isotope": "121Sb", "quadrupole_coupling_size_MHz": 608, "highest_NQR_line_MHz": 182}, "Sb7": {"Vzz_1e21_V_per_m2": -35.5, "asymmetry": 0.19, "Vzz_axis": "at 35° to its shortest bond (to Mn)", "isotope": "121Sb", "quadrupole_coupling_size_MHz": 467, "highest_NQR_line_MHz": 139}, "Sb8": {"Vzz_1e21_V_per_m2": -43.3, "asymmetry": 0.01, "Vzz_axis": "at 89° to its shortest bond (to Sb)", "isotope": "121Sb", "quadrupole_coupling_size_MHz": 569, "highest_NQR_line_MHz": 171}, "Sb9": {"Vzz_1e21_V_per_m2": 0.23, "asymmetry": 0.2, "Vzz_axis": "at 66° to its shortest bond (to La)", "isotope": "121Sb", "quadrupole_coupling_size_MHz": 2.99, "highest_NQR_line_MHz": 0.89}, "Sb10": {"Vzz_1e21_V_per_m2": -40.0, "asymmetry": 0.03, "Vzz_axis": "at 89° to its shortest bond (to Sb)", "isotope": "121Sb", "quadrupole_coupling_size_MHz": 525, "highest_NQR_line_MHz": 158}}}, "ground_state": {"method": "r²SCAN+rVV10", "program": "dft", "energy_above_hull_meV_per_atom": 2, "magnetic_order": "ferromagnetic", "kind_of_order_is_decided_in_this_method": false}, "notes_on_the_results": {"notes": ["At Sb2, a coarser mesh of k-points changes the gradient by 6%.", "At Sb3, a coarser mesh of k-points changes the gradient by 8%.", "At Sb9, a coarser mesh of k-points changes the gradient by 15%.", "By Löwdin's projections, Sb1's p orbital along the axis of Vzz holds 1.41 electrons, and the two across it 0.95 each on average; Sb6's p orbital along the axis of Vzz holds 1.44 electrons, and the two across it 0.97 each on average; Sb8's p orbital along the axis of Vzz holds 1.41 electrons, and the two across it 0.98 each on average. These counts move charge from anions to cations, so they compare only between sites with like neighbours, and to about 0.03 electron. In our tests such counts followed large changes of a gradient, but not always those of about 10%.", "The remaining notes are on the crystal's structure and ground state.", "The magnetic order is undecided, since the lowest states are too close to rank with confidence."]}, "run_times": {"this_property": ["r²SCAN+rVV10 single point with electric field gradients, 2 runs (22 atoms, spin-polarised): 2.5 min (160 k-points) and 8.9 min (375 k-points) on 16 vCPUs (Intel Xeon).", "r²SCAN+rVV10 single point (22 atoms, 160 k-points, spin-polarised): 6.0 min on 16 vCPUs (Intel Xeon).", "Together these used 4.6 vCPU-hours."]}}